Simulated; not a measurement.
{"formula": "RbNa2AgBr4", "space_group": "Cmcm", "property": "band gap", "method": {"name": "HSE06, without phonons or spin–orbit coupling, but for the values that name the coupling", "program": "dft"}, "structure": {"cell": {"a": 4.37, "b": 14.642, "c": 14.771}, "sites": [["Rb", "4c", 0, 0.1282, 0.25], ["Na", "8f", 0, 0.3759, 0.0528], ["Ag", "4c", 0, 0.8512, 0.25], ["Br", "4a", 0, 0, 0], ["Br", "4c", 0, 0.4544, 0.25], ["Br", "8f", 0, 0.2599, 0.6083]], "relaxed_in": "r²SCAN+rVV10", "starting_structure": "a calculated one from the Alexandria database"}, "values": {"band_gap_eV": 4.16, "gap_type": "direct", "valence_top_at": "Γ", "conduction_bottom_at": "Γ", "least_direct_gap_eV": 4.16, "band_gap_with_spin_orbit_eV": 4.09}, "ground_state": {"method": "r²SCAN+rVV10", "program": "dft", "energy_above_hull_meV_per_atom": 35, "band_gap_eV": 3.4, "magnetic_order": "none"}, "notes_on_the_results": {"notes": ["The gap with spin–orbit coupling is HSE06's, less the 0.07 eV that the coupling takes from the gap in r²SCAN on this structure."], "on_the_method": {"known_error": "In our tests on ten ionic halides to which it gave 4 to 6 eV, HSE06 was 1.1 to 2.6 eV narrower than the measured band gap."}}, "run_times": {"this_property": ["HSE06 single point with band energies (16 atoms, 12 k-points, bands at 3 k-points): 17 s on 16 vCPUs (Intel Xeon).", "r²SCAN single point, 2 runs (16 atoms): 7 s (24 k-points) and 12 s (80 k-points) on 4 vCPUs (AMD EPYC).", "r²SCAN single point with band energies (16 atoms, 24 k-points, bands at 60 k-points): 11 s on 16 vCPUs (Intel Xeon).", "r²SCAN single point with band energies (16 atoms, 24 k-points, bands at 5 k-points): 7 s on 4 vCPUs (AMD EPYC).", "r²SCAN+SOC single point with band energies (16 atoms, 24 k-points, with a search for the band edges over many further k-points): 10 s on 16 vCPUs (AMD EPYC).", "Together these used 12 vCPU-minutes.", "Of these, the runs added for a study of the band edges with spin–orbit coupling (methods run: r²SCAN, r²SCAN+SOC) used 7.3 vCPU-minutes.", "A calculation may also rest on runs that weren't added for it."]}}